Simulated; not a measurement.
{"formula": "RbNa2TmF6", "space_group": "R3", "property": "point defect", "of": {"defect": "F vacancy", "site": ["F", "9b", 0.0112, 0.3436, 0.1335]}, "method": {"name": "r²SCAN supercell at one k-point, searched from several starting structures in PBEsol, corrected for its size, and set against HSE06's band edges", "program": "VASP 6.6.1, with our DFT code for the band edges and the permittivity, and pydefect 0.10.1 for the correction", "known_error": "Seven anion vacancies' levels were 0.6 eV from measured ones on average; formation energies were 0.5 eV off for Schottky and Frenkel pairs, nearly all in halides, and a like calculation of neutral oxygen vacancies was 0.8 eV off."}, "notes": ["Aligned by the mean electrostatic potential, HSE06's valence-band top lies 1.05 eV below r²SCAN's, and its conduction-band bottom 0.28 eV above r²SCAN's, whose gap is 7.19 eV with the supercell's settings. The 4f electrons of Tm are held in the core, so any band edge, level or trapping that they would bring is left out. Unless it is said below, a deep level stays put while those edges move, so its depth changes by that edge's shift.", "The remaining notes are on the crystal's structure and ground state.", "Tm is calculated as trivalent, with its 4f electrons held in the core, so their moment and levels are left out. Its PAW file is pslibrary's, regenerated with an added f projector that was set by agreement with VASP.", "Tm's empty 4f level may really lie below the conduction band, and narrow the gap.", "The gap in r²SCAN is usually too narrow, unless a real 4f level lies inside it."], "caution": "Some of these results are doubtful; see the notes after them.", "values": {"host_band_gap_eV": 8.53, "stable_charges": [1, 0, -1], "transition_levels": [{"charges": "+1/0", "above_valence_band_eV": 7.06, "below_conduction_band_eV": 1.46}, {"charges": "0/-1", "above_valence_band_eV": 8.03, "below_conduction_band_eV": 0.5}], "formation_energy_with_fermi_level_at_valence_band_top_eV": {"+1": -6.13, "0": 0.93, "-1": 8.96}, "formation_energy_with_fermi_level_in_mid_gap_eV": -1.87, "growth_for_these_energies": {"favours_the_defect": "most", "chemical_potentials_from_elements_at_0_K_eV": {"F": -5.9}, "in_equilibrium_with": ["the phases into which the crystal would decompose, in its place", "elemental Na", "solid NaF from the Materials Project"]}, "opposite_growth": {"chemical_potentials_from_elements_at_0_K_eV": {"F": -1.09}, "in_equilibrium_with": ["the phases into which the crystal would decompose, in its place", "F₂ gas at 1000 K and 1 bar"], "adds_to_formation_energy_eV": 4.81}, "unpaired_electrons": {"+1": 0, "0": 1, "-1": 0}, "capture_of_a_carrier": {"charge_before": 0, "captures": "hole", "zero_phonon_line_eV": 7.06, "relaxation_energy_eV": 1.58, "mean_phonon_energy_meV": 34, "huang_rhys_factor": 46.7, "classical_barrier_to_nonradiative_capture_eV": 4.73, "emission_peak_if_radiative_eV": 5.48, "emission_width_at_300_K_eV": 0.72}}, "structure": {"cell": {"a": 5.939, "c": 15.835}, "sites": [["Rb", "3a", 0, 0, 0], ["Na", "3a", 0, 0, 0.2176], ["Na", "3a", 0, 0, 0.7309], ["Tm", "3a", 0, 0, 0.5267], ["F", "9b", 0.0112, 0.3436, 0.1335], ["F", "9b", 0.1182, 0.7482, 0.2845]], "relaxed_in": "r²SCAN", "starting_structure": "a calculated one from the Alexandria database"}, "ground_state": {"method": "r²SCAN", "program": "our DFT code", "energy_above_hull_meV_per_atom": 58, "magnetic_order_without_4f_moments": "none"}, "notes_on_the_results": {"notes": ["Charges from +1 to −1 were calculated, in a supercell of 60 atoms whose images lie 10.5 Å apart. There, at one mean-value k-point, away from Γ, VASP relaxed eight defect structures with PBEsol, and then, with r²SCAN, the best at each charge that the defect held. A relaxation stops, often at its first step in the second functional, once it is predicted to gain under 4 meV more in the first or 8 meV in the second, and that gain is counted. One that runs out of steps may have up to 50 meV left. The size correction (after Kumagai and Oba) uses a static permittivity of 4.9 to 5.9 by axis. Of two sites it is on the one that is lowest at a charge of +1, by 0.04 eV in PBEsol. Its other charges were started only there, and on another site its levels may differ.", "At a charge of +1, one F atom nearby moves 2.5 Å, into the empty site (so that the vacancy is then on that atom's site), and then has 1 Tm at 2.06 Å and 1 Na at 2.24 Å. At a charge of 0, with one unpaired electron and 54% of the atoms' spin on one Tm, one F atom nearby moves 2.8 Å, into the empty site (so that the vacancy is then on that atom's site), and then has 1 Tm at 2.12 Å and 2 Na at 2.28 to 2.41 Å. At a charge of −1, its nearest Tm (at first 2.14 Å away) moves by under 0.05 Å on average, and its 2 nearest Na (at first 2.30 to 2.41 Å away) move about 0.05 Å inwards.", "These energies put the crystal 58 meV per atom above its competing phases of other formulas, so it is taken as level with them, which narrows the chemical potentials' range or fixes them.", "At a charge of 0 the defect can capture a hole from the valence-band top, which frees 7.06 eV. The atoms then move, by 4.9 amu^½ Å in mass-weighted distance, and give 1.58 eV to phonons, so the emission peaks at 5.48 eV. Of that relaxation, 0.56 eV is the correction for the cell's size, mostly for the ions' polarisation beyond it. The motion and its forces are only those within the cell. By the forces that set off that motion, the phonons' mean energy is 34 meV, and so the Huang–Rhys factor is 47. That makes the band 0.55 eV wide at half its height in the cold, and 0.72 eV at 300 K. The two states' parabolas cross 4.7 eV up, which is the classical barrier to capture without light. Any error in HSE06's gap passes into these energies. Stiff modes rule the phonons' mean energy, so the Huang–Rhys factor is a lower bound. The hole is taken from its band's edge, though by this method it first traps itself in this crystal, by 1.99 eV, which would lower the zero-phonon line by as much. In our tests in GaN, this method's emission peaks were 0.15 to 0.9 eV too low.", "F₂ is taken as no richer than at 1000 K and 1 bar, and all else is at 0 K. With the Fermi level less than 6.13 eV above the valence-band top its energy is below zero, so it would form until it had pushed the Fermi level back. No growth is in equilibrium with so unstable a crystal. Its own atoms' chemical potentials are on average 0.06 eV higher than those that are used, and one element's may be many times that, which would shift the formation energies, but not the levels.", "At a charge of +1 and 0 the vacancy has moved from the site that is named to a neighbouring one, which may be of another kind. Only the nearest neighbours are listed, so longer bonds may be left out. HSE06 often makes so wide a gap too narrow, by a few tenths of an eV or, in the widest, by over 2 eV, so levels may lie further from one edge or both than is given, and one just inside the true gap may be missed. The edges' error also passes into the formation energies of charged states, and of those with a shallow or localised carrier."]}, "run_times": {"this_property": ["Our DFT code, r²SCAN single point (10 atoms, 4×4×4 k-mesh): 9 s on 4 vCPUs (Intel Xeon).", "Our DFT code, HSE06 single point with band energies (10 atoms, 50 k-points, bands at 1 k-point): 34 s on 16 vCPUs (Intel Xeon).", "Our DFT code, r²SCAN single point with band energies (10 atoms, 5×5×5 k-mesh, bands at 4 k-points): 14 s on 4 vCPUs (Intel Xeon).", "Our DFT code, r²SCAN DFPT Γ-point phonons, permittivity and Born charges with their ground state (10 atoms, 4×4×4 k-mesh): 2.7 min on 16 vCPUs (Intel Xeon).", "pydefect, finite-size charge corrections, 9 runs: 2 to 3 s each on 4 vCPUs (AMD EPYC), summing to 19 s.", "Its runs, timed or not, include those on the perfect crystal, and any on an element, but not those behind its hull of competing phases."]}}